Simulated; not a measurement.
{"formula": "InGaSb2", "space_group": "P-4m2", "property": "vacancy", "of": {"defect": "In vacancy", "charge": 0}, "method": {"name": "r²SCAN+rVV10 supercell, relaxed in a fixed cell", "program": "dft", "known_error": "In 25 pure metals the vacancy's energy was 0.3 eV from the measured one on average and up to 1.1 eV off, and five vacancies other than O's in compounds with a gap were 0.2 to 1.1 eV too low; no alloy or metallic compound was checked, and of magnetic compounds only two oxides, whose O vacancies were 0.3 and 0.9 eV too high."}, "notes": ["It is in a supercell of 48 atoms that repeats every 11.8 Å.", "In the compound the chemical potential of In is at most its element's, and wherever it is lower, the vacancy costs less by as much.", "This functional tends to spread holes that may really be localised, with a distortion and a deep level, and no starting structure was made to localise a single one.", "Only the neutral defect was calculated, though in a crystal with a gap a charged one may cost less.", "The values leave out spin–orbit coupling."], "caution": "The crystal's structure or ground state is in some doubt; see the notes after the results.", "structure": {"cell": {"a": 4.455, "c": 6.346}, "sites": [["In", "1a", 0, 0, 0], ["Ga", "1c", 0.5, 0.5, 0.5], ["Sb", "2g", 0, 0.5, 0.2674]], "relaxed_in": "r²SCAN+rVV10", "starting_structure": "a calculated one from the Materials Project"}, "values": {"formation_energy_with_its_atom_put_in_its_element_eV": 2.04, "the_same_with_no_atom_moved_eV": 3.09, "element_as": "fcc In (space group Fm-3m)", "change_of_net_moment_muB": null}, "ground_state": {"method": "r²SCAN+rVV10", "program": "dft", "energy_above_hull_meV_per_atom": 17, "magnetic_order": "none"}, "notes_on_the_results": {"notes": ["Relaxing moves the nearest atoms: 4 Sb by 0.41 Å inwards on average.", "Its cell was run without spin, so no moment was looked for. The crystal's gap in r²SCAN+rVV10 is 0.09 eV, and the vacancy leaves 3.0 holes in the valence band or near it. Electrons or holes crowd the band of so small a cell, and an estimate of that, 0.38 eV, has been taken off the energy. Even so, the vacancy's energy can lie 0.5 eV from a lone one's.", "A learned potential (PET-OMat) gave DFT its first guess, and found no other low minimum by pushing the atoms around this vacancy. From the undistorted crystal, DFT reached the same energy. Three further starting structures for DFT had a new bond between two of the vacancy's anions, or one anion moved into the empty site. Those gave no clearly lower form. Also relaxed: the same site from a starting structure with an anion in the empty site, 0.71 eV higher (its largest move is Sb's 2.56 Å and its shortest new contact is Ga–In at 2.75 Å).", "The remaining notes are on the crystal's structure and ground state.", "Another structure of this formula, one from Alexandria in space group I-42d, lies 11 meV per atom below the crystal.", "In r²SCAN+rVV10, a gap as narrow as this crystal's is often half the real one, or less."]}, "run_times": {"this_property": ["The learned potential PET-OMat, relaxations of a supercell with a vacancy (47 atoms, 1 defect position): 29 s on 16 vCPUs (Intel Xeon).", "r²SCAN+rVV10 relaxation in a fixed cell, 6 runs (12 k-points): from 72 s (47 atoms, 6 steps) to 3.3 min (47 atoms, 13 steps) on 16 vCPUs (Intel Xeon), summing to 11 min.", "r²SCAN+rVV10 single point, 2 runs (4 atoms): 9 s (144 k-points) and 76 s (1,344 k-points) on 4 vCPUs (Intel Xeon 6975P-C).", "r²SCAN+rVV10 single point, 2 runs (47 atoms): 42 s (12 k-points) and 3.1 min (112 k-points) on 16 vCPUs (Intel Xeon).", "Together these used 4.2 vCPU-hours.", "Its runs, timed or not, include those on the perfect crystal, but not any shared ones behind its element's energy."]}}